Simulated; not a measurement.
{"formula": "Li3Mg2BrO6", "space_group": "C2/m", "property": "spin–orbit splittings at the band edges", "method": {"name": "r²SCAN with spin–orbit coupling", "program": "dft", "known_error": "In our tests on 11 semiconductors with no atom heavier than tellurium, r²SCAN's split-off energies were typically 5% under the measured ones (in Carrier and Wei, arXiv:cond-mat/0403409), while its gaps are usually too narrow, and its spin splittings have had only one test against measurement (Sakano et al., arXiv:1205.3005)."}, "notes": ["The bands, and so the gap, were made self-consistent with spin–orbit coupling, with no atom moved.", "The crystal has an inversion, which with time reversal keeps every level twofold, so no band's spins are split.", "Coordinates of k are in the reciprocal axes of the conventional cell.", "The remaining notes are on the crystal's structure and ground state.", "The gap in r²SCAN is typically 20 to 30% too narrow, by our tests."], "structure": {"cell": {"a": 5.163, "b": 8.957, "c": 5.144, "beta": 109.43}, "sites": [["Li", "2a", 0, 0, 0], ["Li", "4g", 0, 0.342, 0], ["Mg", "4h", 0, 0.1672, 0.5], ["Br", "2d", 0, 0.5, 0.5], ["O", "4i", 0.2541, 0, 0.7305], ["O", "8j", 0.2379, 0.3392, 0.7333]], "relaxed_in": "r²SCAN", "starting_structure": "a calculated one from the Open Quantum Materials Database"}, "values": {"r²SCAN_gap_without_the_coupling_eV": 2.78, "r²SCAN_gap_with_the_coupling_eV": 2.73, "valence_top_at": "near k = (0.25, 0, 0.29)", "conduction_bottom_at": "zone-boundary point k = (0, 0, 0.5)", "valence_spin_splitting_meV": 0, "valence_spin_splitting_coefficient_α_eV_Å": 0, "conduction_spin_splitting_meV": 0, "conduction_spin_splitting_coefficient_α_eV_Å": 0}, "ground_state": {"method": "r²SCAN", "program": "dft", "energy_above_hull_meV_per_atom": 109, "magnetic_order": "none"}, "notes_on_the_results": {"notes": ["Without the coupling, the conduction edge at the zone-boundary point k = (0, 0, 0.5) has three levels within 761 meV. With it, the second pair of levels there lies 718 meV higher than the first, and the third 936 meV higher. The closest fit to one threefold level has a split-off energy of 388 meV. That doesn't count as a value, since levels so far apart may be unrelated, and fit by chance.", "Without the coupling, the valence edge isn't a threefold level that lies clear of the other bands, so it gets no split-off energy."]}, "run_times": {"this_property": ["r²SCAN+SOC single point with band energies (12 atoms, 100 k-points, with a search for the band edges over many further k-points): 14 s on 16 vCPUs (Intel Xeon)."]}}